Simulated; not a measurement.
{"material": "amorphous SiO₂/largely crystalline HfO₂ with an oxide layer of 75% Ti and 25% Be", "family": "dipole layers between amorphous silica and largely crystalline hafnia", "design": {"dopant": "Ti", "codopant": "Be", "share": 25}, "added_cations_1e14_per_cm2": {"Be": 1.81, "Ti": 5.44}, "method": "Learned potentials made this structure. NEP89 quenched the two films, and PET-MAD relaxed them, and then, with every mass set to 25 u, melted the middle of the stack at 5000 K, held it at 3200 K for 4.5 ps, cooled it to 1400 K in 9 ps and then to 100 K, and relaxed it. r²SCAN at 500 eV (PAW, Γ point, dipole correction) then relaxed it for up to 12 steps, towards 0.12 eV/Å. Atoms tagged 0 stayed where the potentials put them, and those tagged 2 moved as one body. The undoped stacks' and crystalline oxides' values were calculated beforehand in the DFT code, with the same PAW files. A threshold shift is the vacuum step of a blank, which is the same stack with a layer of HfO₂, less this stack's.", "check_against_measurements": "This method missed its check: for six elements, differences between mean shifts were 0.32 V off, where 0.25 was allowed and predicting no change gives 0.44. That supports a large change's direction, and not its size. The other quantities are unchecked. No measured shift was compared for Be. Measured with Ti alone, in other stacks: about +0.25 V for 1 nm of its oxide (Maeng et al., Applied Physics Letters 96, 082905, 2010).", "limits": "There is no silicon channel, gate metal or fixed charge, and the layer was put at the interface by hand. The potentials have no explicit long-range electrostatics. PET-MAD's energies favour large dipoles more than r²SCAN's do, so it probably exaggerates differences between layers. The slab's free faces can set its gap. The melt's height is fixed by an assumed volume for each oxide, which the added thickness mostly repeats.", "note": "This is one small glass. Its step scatters from glass to glass by 0.6 to 1.2 V, depending on the layer, so only the mean of many is a prediction. A state's shares are as the DFT code divides it among the atoms, and another division would give other shares.", "zero_of_the_shifts": "The blank only adds HfO₂ to HfO₂, which should shift nothing, yet its vacuum step lies 0.26 ± 0.05 V from that of the stack with no layer, for an unknown cause. So the zero of these shifts is unsure by about that much, and those from the blank were mostly more negative than the measured ones. This layer's mean shift is negative from the blank and positive from the stack with no layer, so the calculation doesn't show which way it moves a threshold.", "threshold_shift_of_all_cells_V": {"mean": -0.066, "standard_error": 0.066, "cells": 126, "mean_from_the_stack_with_no_layer": 0.199}, "r2SCAN": {"vacuum_step_hafnia_less_silica_eV": -3.015, "slab_gap_eV": 1.647, "highest_filled_state_shares": {"O": 0.95, "Si": 0.03, "Hf": 0.0, "Ti": 0.0, "Be": 0.02}, "lowest_empty_state_shares": {"O": 0.21, "Si": 0.0, "Hf": 0.05, "Ti": 0.73, "Be": 0.0}, "threshold_shift_V": 2.248, "largest_force_left_eV_per_angstrom": 0.069, "dopants": {"Be": {"effective_coordination_number": 3.66, "oxygen_bond_angstrom": 1.579, "share_of_its_oxygens_on_Si": 0.88, "share_of_its_oxygens_on_Hf": 0.38}, "Ti": {"effective_coordination_number": 4.06, "oxygen_bond_angstrom": 1.86, "share_of_its_oxygens_on_Si": 0.32, "share_of_its_oxygens_on_Hf": 0.5}}, "Si_O_Si_bridges": 40, "oxygens_on_one_Si": 16, "O_O_bonds": 0}, "structure_from_the_learned_potentials": {"cell_angstrom": [10.5, 10.5, 29.0], "elements": "O Si Si O O Si Si O O Si O O O O O O Si Si O O O O O Si O O O O O Si O O Si Si Si O O O O O Si O Si O O Si O Si O O O O O O Si Si Si O Si O Si O O O O O Si Si Si O O O O O Hf O O O O O Hf O Hf O Hf O O O O Hf O O O O O Hf O Hf Hf O Hf O O Hf Hf O O O O Hf O O Hf O O Hf Hf O Hf Hf O Hf Hf O O O Hf O O O O Hf O Hf O O Hf Hf O O O O O O O O O O Ti Ti O O O Ti O Ti O O Ti Ti O Be O O Be O", "tags": "1000100101101101111100110000111110100111001011001001100111001011001001112222122121212212112222211222212112121122122112121111112121122112221111111111111111111111111111", "positions_angstrom": [[1.502, 0.366, 11.582], [0.858, 0.258, 6.801], [0.683, 7.931, 6.453], [0.767, 7.976, 8.083], [6.006, 3.26, 18.108], [5.648, 7.048, 6.708], [1.409, 3.101, 6.866], [3.031, 4.982, 15.219], [6.904, 7.275, 5.655], [4.16, 8.973, 15.141], [9.927, 3.098, 13.89], [8.52, 2.298, 8.329], [6.402, 1.45, 9.826], [3.226, 1.331, 9.955], [2.857, 6.079, 8.173], [0.984, 3.132, 17.909], [4.159, 6.009, 14.657], [7.452, 3.675, 12.248], [8.853, 7.738, 11.728], [2.304, 9.032, 9.951], [10.346, 3.455, 6.608], [1.143, 9.414, 5.919], [2.442, 2.193, 15.621], [9.235, 9.332, 11.496], [4.306, 6.373, 6.052], [8.108, 4.556, 7.107], [7.948, 8.412, 7.74], [8.141, 2.042, 5.855], [8.051, 10.26, 10.99], [7.542, 2.552, 9.623], [3.344, 7.51, 14.788], [4.414, 5.931, 10.387], [5.27, 5.675, 11.731], [8.178, 8.204, 6.119], [6.518, 0.131, 10.755], [1.36, 10.481, 8.324], [1.685, 6.778, 5.925], [4.001, 9.806, 11.535], [6.124, 9.434, 9.697], [1.288, 8.767, 13.392], [8.206, 0.493, 6.409], [6.148, 6.028, 7.856], [7.723, 9.876, 16.48], [6.993, 0.261, 7.504], [0.417, 6.206, 13.925], [2.763, 10.398, 10.747], [1.627, 2.932, 8.453], [8.802, 3.104, 6.932], [10.173, 9.248, 10.18], [5.395, 8.51, 7.437], [6.852, 3.969, 9.358], [8.193, 2.748, 11.117], [4.086, 3.702, 8.723], [9.749, 0.4, 6.923], [2.838, 5.842, 6.579], [2.876, 2.819, 9.476], [8.033, 6.419, 11.244], [6.486, 6.74, 11.626], [6.639, 9.308, 8.172], [1.596, 1.596, 6.233], [2.67, 0.946, 14.607], [2.412, 4.269, 6.293], [4.387, 5.888, 13.074], [5.947, 4.197, 11.875], [9.667, 7.594, 5.93], [8.064, 9.692, 5.414], [3.464, 5.099, 9.388], [0.899, 9.18, 9.174], [7.376, 5.182, 8.424], [8.187, 6.055, 9.627], [7.667, 8.317, 16.048], [2.519, 4.164, 10.419], [4.745, 6.659, 21.774], [4.415, 8.408, 23.585], [3.266, 10.158, 23.159], [7.224, 4.909, 23.539], [8.517, 6.109, 17.562], [9.668, 8.411, 23.582], [7.266, 10.162, 21.58], [6.222, 8.453, 19.871], [0.602, 1.409, 22.053], [6.165, 4.959, 19.957], [5.859, 4.908, 22.061], [8.78, 8.306, 19.251], [3.269, 3.158, 23.157], [1.971, 4.914, 23.535], [6.221, 1.284, 19.812], [7.272, 6.653, 21.578], [8.696, 4.892, 19.756], [7.673, 10.073, 19.496], [4.742, 3.159, 21.766], [4.741, 10.161, 21.775], [9.994, 6.662, 21.77], [1.97, 1.409, 23.525], [9.667, 4.914, 23.586], [2.358, 10.227, 19.487], [3.366, 8.392, 19.813], [8.522, 6.659, 23.162], [5.857, 1.411, 22.064], [9.665, 1.404, 23.581], [8.521, 3.16, 23.168], [0.322, 8.299, 16.18], [2.017, 3.163, 21.573], [2.282, 3.217, 19.503], [4.818, 4.992, 18.395], [7.272, 3.159, 21.581], [3.482, 1.626, 19.405], [9.993, 3.163, 21.777], [8.748, 1.272, 19.578], [10.182, 1.432, 18.087], [9.987, 10.159, 21.764], [7.226, 8.408, 23.531], [10.073, 4.848, 18.168], [2.017, 10.156, 21.572], [2.021, 6.658, 21.573], [7.529, 3.122, 19.454], [7.614, 6.599, 19.454], [4.411, 1.413, 23.585], [4.785, 8.305, 18.344], [3.269, 6.658, 23.16], [2.923, 10.012, 15.376], [5.056, 1.358, 18.012], [2.155, 6.702, 19.499], [3.395, 3.702, 17.633], [0.869, 4.872, 19.871], [5.269, 1.524, 16.045], [0.608, 4.913, 22.058], [10.097, 1.452, 16.029], [1.974, 8.411, 23.53], [5.168, 9.583, 14.057], [3.586, 6.648, 17.996], [8.52, 10.158, 23.161], [7.223, 1.413, 23.54], [6.068, 1.242, 14.27], [0.622, 6.707, 18.14], [4.414, 4.904, 23.58], [0.606, 8.412, 22.054], [5.855, 8.41, 22.061], [5.002, 8.529, 16.396], [0.938, 1.459, 19.889], [3.92, 10.139, 18.13], [6.592, 10.247, 17.694], [6.162, 6.616, 17.983], [3.441, 4.92, 19.862], [8.996, 10.09, 17.529], [3.935, 1.216, 13.626], [8.265, 5.575, 15.048], [7.729, 0.358, 15.185], [9.862, 1.34, 14.325], [1.249, 7.681, 14.665], [0.904, 8.486, 19.85], [7.204, 2.772, 13.596], [8.393, 5.082, 12.232], [10.451, 8.542, 17.98], [0.961, 10.18, 18.014], [2.117, 3.788, 16.27], [5.528, 5.921, 15.517], [8.914, 3.123, 17.943], [7.252, 6.543, 16.185], [9.856, 4.879, 14.494], [9.755, 10.152, 12.824], [4.622, 10.366, 12.726], [6.025, 0.529, 12.262], [1.155, 0.819, 13.995], [0.882, 10.214, 12.794], [0.312, 4.647, 16.096]]}, "structure_after_r2SCAN": {"cell_angstrom": [10.5, 10.5, 29.0], "elements": "O Si Si O O Si Si O O Si O O O O O O Si Si O O O O O Si O O O O O Si O O Si Si Si O O O O O Si O Si O O Si O Si O O O O O O Si Si Si O Si O Si O O O O O Si Si Si O O O O O Hf O O O O O Hf O Hf O Hf O O O O Hf O O O O O Hf O Hf Hf O Hf O O Hf Hf O O O O Hf O O Hf O O Hf Hf O Hf Hf O Hf Hf O O O Hf O O O O Hf O Hf O O Hf Hf O O O O O O O O O O Ti Ti O O O Ti O Ti O O Ti Ti O Be O O Be O", "tags": "1000100101101101111100110000111110100111001011001001100111001011001001112222122121212212112222211222212112121122122112121111112121122112221111111111111111111111111111", "positions_angstrom": [[1.574, 0.464, 11.51], [0.858, 0.258, 6.801], [0.683, 7.931, 6.453], [0.767, 7.976, 8.083], [6.332, 3.35, 17.975], [5.648, 7.048, 6.708], [1.409, 3.101, 6.866], [3.258, 5.041, 15.093], [6.904, 7.275, 5.655], [4.388, 9.038, 15.052], [10.175, 3.157, 13.735], [8.52, 2.298, 8.329], [6.449, 1.452, 9.797], [3.301, 1.347, 9.86], [2.857, 6.079, 8.173], [1.286, 3.243, 17.79], [4.392, 6.082, 14.584], [7.587, 3.727, 12.203], [8.965, 7.742, 11.738], [2.308, 9.043, 9.966], [10.346, 3.455, 6.608], [1.143, 9.414, 5.919], [2.639, 2.212, 15.589], [9.303, 9.345, 11.512], [4.306, 6.373, 6.052], [8.108, 4.556, 7.107], [7.948, 8.412, 7.74], [8.141, 2.042, 5.855], [8.093, 10.267, 11.077], [7.569, 2.568, 9.61], [3.575, 7.572, 14.749], [4.512, 5.912, 10.33], [5.398, 5.706, 11.653], [8.178, 8.204, 6.119], [6.582, 0.149, 10.728], [1.36, 10.481, 8.324], [1.685, 6.778, 5.925], [4.072, 9.9, 11.487], [6.195, 9.426, 9.717], [1.517, 8.823, 13.272], [8.206, 0.493, 6.409], [6.148, 6.028, 7.856], [8.02, 9.954, 16.337], [6.993, 0.261, 7.504], [0.676, 6.248, 13.772], [2.821, 10.444, 10.672], [1.627, 2.932, 8.453], [8.802, 3.104, 6.932], [10.178, 9.286, 10.167], [5.395, 8.51, 7.437], [6.852, 3.969, 9.358], [8.266, 2.762, 11.08], [4.11, 3.72, 8.655], [9.749, 0.4, 6.923], [2.838, 5.842, 6.579], [2.916, 2.837, 9.422], [8.155, 6.441, 11.189], [6.609, 6.768, 11.555], [6.639, 9.308, 8.172], [1.596, 1.596, 6.233], [2.847, 0.981, 14.554], [2.412, 4.269, 6.293], [4.548, 5.992, 13.001], [6.068, 4.235, 11.881], [9.667, 7.594, 5.93], [8.064, 9.692, 5.414], [3.512, 5.104, 9.356], [0.899, 9.18, 9.174], [7.376, 5.182, 8.424], [8.252, 6.048, 9.587], [7.977, 8.396, 15.912], [2.588, 4.167, 10.395], [5.174, 6.769, 21.625], [4.844, 8.519, 23.436], [3.695, 10.269, 23.01], [7.653, 5.019, 23.39], [8.836, 6.199, 17.41], [10.097, 8.522, 23.433], [7.695, 10.272, 21.431], [6.611, 8.561, 19.738], [1.032, 1.519, 21.904], [6.556, 5.064, 19.794], [6.288, 5.018, 21.912], [9.155, 8.403, 19.099], [3.698, 3.269, 23.008], [2.4, 5.024, 23.386], [6.611, 1.387, 19.684], [7.701, 6.763, 21.429], [9.083, 5.014, 19.627], [8.047, 10.179, 19.341], [5.171, 3.269, 21.617], [5.17, 10.272, 21.626], [10.423, 6.773, 21.62], [2.399, 1.519, 23.376], [10.096, 5.024, 23.437], [2.701, 10.331, 19.331], [3.736, 8.494, 19.686], [8.951, 6.77, 23.013], [6.286, 1.521, 21.915], [10.094, 1.515, 23.432], [8.95, 3.27, 23.018], [0.585, 8.371, 16.034], [2.446, 3.273, 21.424], [2.644, 3.335, 19.344], [5.164, 5.088, 18.223], [7.702, 3.27, 21.432], [3.847, 1.746, 19.256], [10.422, 3.273, 21.628], [9.125, 1.369, 19.425], [10.516, 1.54, 17.925], [10.416, 10.269, 21.615], [7.655, 8.519, 23.382], [10.409, 4.966, 18.025], [2.446, 10.266, 21.423], [2.45, 6.769, 21.424], [7.88, 3.242, 19.301], [7.977, 6.701, 19.299], [4.84, 1.524, 23.436], [5.143, 8.411, 18.218], [3.698, 6.768, 23.011], [3.14, 10.056, 15.322], [5.401, 1.438, 17.899], [2.532, 6.805, 19.345], [3.675, 3.856, 17.485], [1.261, 4.984, 19.726], [5.492, 1.602, 15.951], [1.037, 5.023, 21.909], [10.298, 1.58, 15.897], [2.403, 8.521, 23.38], [5.339, 9.646, 13.929], [3.935, 6.761, 17.854], [8.95, 10.269, 23.012], [7.652, 1.524, 23.391], [6.263, 1.307, 14.165], [0.975, 6.808, 18.004], [4.843, 5.015, 23.431], [1.036, 8.523, 21.905], [6.284, 8.52, 21.912], [5.302, 8.623, 16.268], [1.323, 1.563, 19.742], [4.254, 10.233, 18.009], [6.908, 10.32, 17.565], [6.501, 6.728, 17.852], [3.843, 5.022, 19.725], [9.304, 10.179, 17.373], [4.087, 1.287, 13.57], [8.529, 5.661, 14.915], [7.956, 0.434, 15.053], [10.053, 1.411, 14.192], [1.497, 7.72, 14.524], [1.283, 8.596, 19.704], [7.413, 2.853, 13.579], [8.535, 5.113, 12.176], [10.786, 8.64, 17.826], [1.283, 10.284, 17.86], [2.358, 3.856, 16.141], [5.755, 5.966, 15.459], [9.24, 3.243, 17.811], [7.53, 6.631, 16.047], [10.101, 4.935, 14.328], [9.902, 10.172, 12.816], [4.716, 10.488, 12.66], [6.101, 0.663, 12.203], [1.341, 0.838, 13.94], [1.026, 10.261, 12.713], [0.564, 4.708, 15.945]]}, "run_times": ["melt and quench of 2 cells with the learned potential PET-MAD, 64 runs (166 atoms): 2,324 to 5,666 s each on 4 vCPUs (AMD EPYC, Intel Xeon).", "r²SCAN relaxation, 128 runs (166 atoms): 115 to 806 s each on 16 vCPUs (AMD EPYC, Intel Xeon).", "HSE06 single point, 4 runs (166 atoms): 637 to 804 s each on 16 vCPUs (AMD EPYC, Intel Xeon)."]}